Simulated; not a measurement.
{"material": "BaZr₀.₇₅Ti₀.₂₅O₃/Sr₀.₅Pb₀.₅SnO₃ on BaZr₀.₇₅Ti₀.₂₅O₃(001)", "family": "junctions of perovskite oxides", "design": {"substrate": "BaZr0.75Ti0.25O3", "face": "001", "first": "BaZr0.75Ti0.25O3", "second": "Sr0.5Pb0.5SnO3"}, "junction": "BaZr₀.₇₅Ti₀.₂₅O₃/Sr₀.₅Pb₀.₅SnO₃ on BaZr₀.₇₅Ti₀.₂₅O₃(001)", "structure": "perovskite", "substrate": "BaZr₀.₇₅Ti₀.₂₅O₃", "face": "(001)", "method": {"program": "dft", "version": "0.2.0 for most permittivities and relaxations of superlattices", "settings": "PAW at 520 eV. Each layer is relaxed in r²SCAN as a strained bulk crystal. Its band edges are those of a dielectric-dependent hybrid, which is PBE0 with its share of exact exchange set once to the inverse of the layer's electronic permittivity in r²SCAN. r²SCAN adds the shifts from a finer k-mesh and from spin–orbit coupling. The potentials at the atoms of an r²SCAN superlattice line up the two layers, whose middles are held while the interfaces relax, and the barriers are the mean of its two interfaces'."}, "check_against_measurements": {"summary": "The barrier for holes was compared with five measured junctions (Schafranek et al., 2011; Treske et al., 2015; Baniecki et al., 2017; Kim et al., 2019; Hoffmann et al., 2026), which are too few for a verdict. Two of the five are photoemission values that their authors think 0.3 and 0.4 eV too small, and two more junctions were left out since laboratories disagree. Its mean error was 0.58 eV in a value, more than the measured values' mean size of 0.34 eV, and 0.43 eV in a change between two junctions, which beats predicting no change (0.73 eV) only through one of the five. Two barriers calculated as 1.1 eV were measured as 0.16 and 0.30 eV, and one calculated as −0.54 eV as 0.15 eV. HSE06, which hadn't been chosen beforehand, did better on the same five, with 0.37 eV in a value and 0.16 eV in a change. The barrier for electrons did worse than predicting no change, with a mean error of 1.2 eV on six junctions, whose values were derived from valence offsets and gaps, or from tunnelling fits that their authors call underestimates (Kim et al., 2017 and 2019; Cho et al., 2021). Alloys and the gaps are unchecked.", "properties": {"barrier for holes": {"bar": "missed, with too few cases, an error in a change of 0.43 eV, against a bar of 0.35 and 0.73 for predicting no change, and an error in a value of 0.58 eV, against a bar of 0.17", "least_change_taken_as_resolved": "0.75 eV"}}, "failed": {"barrier for electrons": "an error in a change of 0.83 eV, against a bar of 0.13 and 0.27 for predicting no change"}}, "warnings": "An alloy is one small ordered cell, the interfaces are undoped, and the atoms don't vibrate. Whether a layer could be grown, or would relax its strain, separate or take another structure, is untested. Each bulk layer keeps a centre of inversion, so a ferroelectric is calculated unpolarised. The superlattice's free planes can polarise. In five junctions with a titanate, barring their moves in the plane changed the r²SCAN line-up by up to 0.05 eV. Relaxed in the DFT code's r²SCAN, eleven alloys' lattice constants lay from 0.1% below to 0.8% above the interpolated ones, so an alloy's strains can be out by that much. Two B cations in equal amounts are in rock-salt order, whose gap may be far from a random alloy's. The layers share an AO plane at one interface and a BO₂ plane at the other, and the barriers are the mean of the two. Those planes leave no charge even where the cations' valences differ, so any electron gas is left out.", "definitions": "The barrier for electrons is the second layer's conduction edge less the first's, and that for holes is the first's valence edge less the second's. Of the four methods, the last is the result, and the only one that the check against measurements speaks of. The substrate only sets the lattice in the plane. Strain is positive under tension, against a lattice that in an alloy is interpolated linearly between calculated ones.", "barriers_from_the_first_layer_into_the_second_eV": {"r²SCAN": {"electrons": -0.48, "holes": -0.335}, "HSE06": {"electrons": -0.735, "holes": -0.482}, "dielectric-dependent hybrid": {"electrons": -0.739, "holes": -0.47}, "that hybrid with spin–orbit coupling": {"electrons": -0.749, "holes": -0.465}}, "calculated_alignment": "straddling (type I)", "layers": [{"material": "BaZr₀.₇₅Ti₀.₂₅O₃", "is_an_ordered_model_of_an_alloy": true, "strains_along_the_cell_vectors_in_the_plane_percent": [0.0, 0.0], "principal_strains_in_the_plane_percent": [0.0, 0.0], "strain_along_the_growth_percent": 0.04, "mean_bonds_A": {"Zr–O": 2.1, "Ti–O": 2.008}, "mean_B_O_B_angles_degrees": {"in the plane": 177.9, "across the plane": 180.0}, "electronic_permittivity_r2scan": 4.79, "share_of_exact_exchange": 0.209, "orbitals_of_the_edges_r2scan": {"valence": {"O 2p": 0.998}, "conduction": {"O 2p": 0.011, "Zr 4d": 0.286, "Ti 3d": 0.7}}, "gap_eV": {"r²SCAN": 2.817, "HSE06": 3.893, "dielectric-dependent hybrid": 4.261, "that hybrid with spin–orbit coupling": 4.255}, "structure_before_relaxing_A": {"symbols": ["O", "O", "O", "O", "O", "O", "O", "O", "O", "O", "O", "O", "Zr", "Zr", "Zr", "Ti", "Ba", "Ba", "Ba", "Ba"], "cell": [[5.872, 0.0, 0.0], [0.0, 5.872, 0.0], [0.0, 0.0, 8.305]], "positions": [[1.3212, 1.6148, -0.207607], [4.2572, 1.3212, 0.207607], [1.6148, 4.5508, -0.207607], [4.5508, 4.2572, 0.207607], [0.293626, 0.0, 2.07625], [2.642374, 2.936, 2.07625], [1.3212, 1.6148, 4.360107], [4.2572, 1.3212, 3.944893], [1.6148, 4.5508, 4.360107], [4.5508, 4.2572, 3.944893], [-0.293626, 0.0, 6.22875], [3.229626, 2.936, 6.22875], [0.0, 0.0, 0.0], [2.936, 2.936, 0.0], [0.0, 0.0, 4.1525], [2.936, 2.936, 4.1525], [2.936, 0.0, 2.07625], [0.0, 2.936, 2.07625], [2.936, 0.0, 6.22875], [0.0, 2.936, 6.22875]]}, "structure_after_relaxing_A": {"symbols": ["O", "O", "O", "O", "O", "O", "O", "O", "O", "O", "O", "O", "Zr", "Zr", "Zr", "Ti", "Ba", "Ba", "Ba", "Ba"], "cell": [[5.872, 0.0, 0.0], [0.0, 5.872, 0.0], [-4.1e-05, -5.2e-05, 8.307909]], "positions": [[1.423953, 1.517184, 8.307397], [4.354761, 1.423989, 0.000397], [1.517198, 4.447959, 8.307513], [4.448006, 4.354764, 0.000512], [0.000598, 7.2e-05, 2.091079], [2.935438, 2.935915, 2.16014], [1.517844, 1.503523, 4.154386], [4.368435, 1.517839, 4.15362], [1.503524, 4.35411, 4.154289], [4.354115, 4.368425, 4.153524], [5.871361, -0.000124, 6.21683], [2.936521, 2.936033, 6.147769], [-0.0, -0.0, 0.0], [2.936, 2.936, 0.0], [-2.1e-05, -2.6e-05, 4.153955], [2.935979, 2.935974, 4.153955], [2.935975, -2.7e-05, 2.122803], [-4e-06, 2.935968, 2.122812], [2.935984, -2.5e-05, 6.185106], [-3.7e-05, 2.93598, 6.185097]]}}, {"material": "Sr₀.₅Pb₀.₅SnO₃", "is_an_ordered_model_of_an_alloy": true, "strains_along_the_cell_vectors_in_the_plane_percent": [2.28, 2.28], "principal_strains_in_the_plane_percent": [2.28, 2.28], "strain_along_the_growth_percent": -1.91, "mean_bonds_A": {"Sn–O": 2.082}, "mean_B_O_B_angles_degrees": {"in the plane": 161.3, "across the plane": 155.7}, "electronic_permittivity_r2scan": 4.78, "share_of_exact_exchange": 0.209, "orbitals_of_the_edges_r2scan": {"valence": {"O 2p": 0.812, "Pb 6s": 0.179}, "conduction": {"O 2s": 0.143, "O 2p": 0.273, "Sn 5s": 0.529, "Sr 5s": 0.016, "Pb 6s": 0.037}}, "gap_eV": {"r²SCAN": 2.003, "HSE06": 2.675, "dielectric-dependent hybrid": 3.052, "that hybrid with spin–orbit coupling": 3.041}, "structure_before_relaxing_A": {"symbols": ["O", "O", "O", "O", "O", "O", "O", "O", "O", "O", "O", "O", "Sn", "Sn", "Sn", "Sn", "Sr", "Pb", "Sr", "Pb"], "cell": [[5.872, 0.0, 0.0], [0.0, 5.872, 0.0], [0.0, 0.0, 8.009833]], "positions": [[1.3212, 1.6148, -0.200246], [4.2572, 1.3212, 0.200246], [1.6148, 4.5508, -0.200246], [4.5508, 4.2572, 0.200246], [0.2936, 0.0, 2.002458], [2.6424, 2.936, 2.002458], [1.3212, 1.6148, 4.205162], [4.2572, 1.3212, 3.80467], [1.6148, 4.5508, 4.205162], [4.5508, 4.2572, 3.80467], [-0.2936, 0.0, 6.007374], [3.2296, 2.936, 6.007374], [0.0, 0.0, 0.0], [2.936, 2.936, 0.0], [0.0, 0.0, 4.004916], [2.936, 2.936, 4.004916], [2.936, 0.0, 2.002458], [0.0, 2.936, 2.002458], [2.936, 0.0, 6.007374], [0.0, 2.936, 6.007374]]}, "structure_after_relaxing_A": {"symbols": ["O", "O", "O", "O", "O", "O", "O", "O", "O", "O", "O", "O", "Sn", "Sn", "Sn", "Sn", "Sr", "Pb", "Sr", "Pb"], "cell": [[5.872, 0.0, 0.0], [0.0, 5.872, 0.0], [0.0, 0.0, 7.963875]], "positions": [[1.413516, 1.521913, 7.638643], [4.306925, 1.375152, 0.323255], [1.565075, 4.496848, 7.64062], [4.458484, 4.350087, 0.325231], [0.442155, 0.024613, 1.990969], [2.527322, 3.006094, 1.990969], [1.413516, 1.521913, 4.307169], [4.306925, 1.375152, 3.658683], [1.565075, 4.496848, 4.305192], [4.458484, 4.350087, 3.656706], [5.429845, -0.024613, 5.972906], [3.344678, 2.865906, 5.972906], [0.0, -0.0, 0.0], [2.936, 2.936, 0.0], [0.0, -0.0, 3.981937], [2.936, 2.936, 3.981937], [2.955948, -0.090564, 1.990969], [-0.127656, 2.883353, 1.990969], [2.916052, 0.090564, 5.972906], [0.127656, 2.988647, 5.972906]]}}], "superlattice": {"thicknesses_A": {"BaZr₀.₇₅Ti₀.₂₅O₃": 22.8, "Sr₀.₅Pb₀.₅SnO₃": 25.9}, "atoms_held": [1, 3, 6, 8, 11, 14, 17, 20, 23, 26, 29, 31, 34, 36, 39, 42, 45, 48, 51, 53, 56, 59, 63, 66, 70, 73, 76, 79, 82, 85, 89, 92, 95, 98, 102, 105, 108, 111, 115, 118], "structure_before_relaxing_A": {"symbols": ["O", "O", "O", "O", "O", "O", "O", "O", "O", "O", "O", "O", "O", "O", "O", "O", "O", "O", "O", "O", "O", "O", "O", "O", "O", "O", "O", "O", "O", "O", "O", "O", "O", "Zr", "Zr", "Zr", "Zr", "Zr", "Zr", "Zr", "Zr", "Ti", "Ti", "Ti", "Ba", "Ba", "Ba", "Ba", "Ba", "Ba", "Ba", "Ba", "Ba", "Ba", "Ba", "O", "O", "O", "O", "O", "O", "O", "O", "O", "O", "O", "O", "O", "O", "O", "O", "O", "O", "O", "O", "O", "O", "O", "O", "O", "O", "O", "O", "O", "O", "O", "O", "O", "O", "O", "O", "O", "O", "O", "Sn", "Sn", "Sn", "Sn", "Sn", "Sn", "Sn", "Sn", "Sn", "Sn", "Sn", "Sn", "Sn", "Sr", "Sr", "Sr", "Pb", "Pb", "Pb", "Sr", "Sr", "Sr", "Sr", "Pb", "Pb", "Pb"], "cell": [[5.872, 0.0, 0.0], [0.0, 5.872, 0.0], [-0.000113, -0.000143, 48.729344]], "positions": [[1.423881, 1.517093, 48.728831], [1.423953, 1.517184, 8.307397], [1.423912, 1.517132, 16.615306], [4.35472, 1.423937, 8.308306], [4.354679, 1.423885, 16.616215], [1.517126, 4.447868, 48.728947], [1.517198, 4.447959, 8.307513], [1.517157, 4.447907, 16.615422], [4.447965, 4.354712, 8.308421], [4.447924, 4.35466, 16.61633], [0.000598, 7.2e-05, 2.091079], [0.000557, 2e-05, 10.398988], [0.000516, -3.2e-05, 18.706897], [2.935438, 2.935915, 2.16014], [2.935397, 2.935863, 10.468049], [2.935356, 2.935811, 18.775958], [1.517844, 1.503523, 4.154386], [1.517803, 1.503471, 12.462295], [1.517762, 1.503419, 20.770204], [4.368435, 1.517839, 4.15362], [4.368394, 1.517787, 12.461529], [4.368353, 1.517735, 20.769438], [1.503524, 4.35411, 4.154289], [1.503483, 4.354058, 12.462198], [1.503442, 4.354006, 20.770107], [4.354115, 4.368425, 4.153524], [4.354074, 4.368373, 12.461433], [4.354033, 4.368321, 20.769342], [5.871361, 5.871876, 6.21683], [5.87132, 5.871824, 14.524739], [2.936521, 2.936033, 6.147769], [2.93648, 2.935981, 14.455678], [2.936439, 2.935929, 22.763587], [0.0, -0.0, -0.0], [5.871959, 5.871948, 8.307909], [5.871918, 5.871896, 16.615818], [2.935959, 2.935948, 8.307909], [2.935918, 2.935896, 16.615818], [5.871979, 5.871974, 4.153955], [5.871938, 5.871922, 12.461864], [5.871897, 5.87187, 20.769773], [2.935979, 2.935974, 4.153955], [2.935938, 2.935922, 12.461864], [2.935897, 2.93587, 20.769773], [2.935975, 5.871973, 2.122803], [2.935934, 5.871921, 10.430712], [2.935893, 5.871869, 18.738621], [-4e-06, 2.935968, 2.122812], [5.871955, 2.935916, 10.430721], [5.871914, 2.935864, 18.73863], [2.935984, 5.871975, 6.185106], [2.935943, 5.871923, 14.493015], [5.871963, 2.93598, 6.185097], [5.871922, 2.935928, 14.493006], [5.871881, 2.935876, 22.800915], [1.413403, 1.52177, 24.512487], [1.413403, 1.52177, 32.476362], [1.413403, 1.52177, 40.440237], [4.306812, 1.375009, 25.160974], [4.306812, 1.375009, 33.124849], [4.306812, 1.375009, 41.088724], [4.306925, 1.375152, 0.323255], [1.564962, 4.496705, 24.514464], [1.564962, 4.496705, 32.478339], [1.564962, 4.496705, 40.442214], [4.458371, 4.349944, 25.16295], [4.458371, 4.349944, 33.126825], [4.458371, 4.349944, 41.0907], [4.458484, 4.350087, 0.325231], [0.442042, 0.02447, 26.828688], [0.442042, 0.02447, 34.792563], [0.442042, 0.02447, 42.756438], [2.527209, 3.005951, 26.828688], [2.527209, 3.005951, 34.792563], [2.527209, 3.005951, 42.756438], [1.413403, 1.52177, 29.144888], [1.413403, 1.52177, 37.108763], [1.413403, 1.52177, 45.072638], [4.306812, 1.375009, 28.496402], [4.306812, 1.375009, 36.460277], [4.306812, 1.375009, 44.424152], [1.564962, 4.496705, 29.142911], [1.564962, 4.496705, 37.106786], [1.564962, 4.496705, 45.070661], [4.458371, 4.349944, 28.494425], [4.458371, 4.349944, 36.4583], [4.458371, 4.349944, 44.422175], [5.429732, 5.847244, 22.84675], [5.429732, 5.847244, 30.810625], [5.429732, 5.847244, 38.7745], [5.429732, 5.847244, 46.738375], [3.344565, 2.865763, 30.810625], [3.344565, 2.865763, 38.7745], [3.344565, 2.865763, 46.738375], [5.871887, 5.871857, 24.837719], [5.871887, 5.871857, 32.801594], [5.871887, 5.871857, 40.765469], [2.935887, 2.935857, 24.837719], [2.935887, 2.935857, 32.801594], [2.935887, 2.935857, 40.765469], [2.936, 2.936, 0.0], [5.871887, 5.871857, 28.819656], [5.871887, 5.871857, 36.783531], [5.871887, 5.871857, 44.747406], [2.935887, 2.935857, 28.819656], [2.935887, 2.935857, 36.783531], [2.935887, 2.935857, 44.747406], [2.955835, 5.781293, 26.828688], [2.955835, 5.781293, 34.792563], [2.955835, 5.781293, 42.756438], [5.744231, 2.88321, 26.828688], [5.744231, 2.88321, 34.792563], [5.744231, 2.88321, 42.756438], [2.915939, 0.090421, 22.84675], [2.915939, 0.090421, 30.810625], [2.915939, 0.090421, 38.7745], [2.915939, 0.090421, 46.738375], [0.127543, 2.988504, 30.810625], [0.127543, 2.988504, 38.7745], [0.127543, 2.988504, 46.738375]]}, "structure_after_relaxing_A": {"symbols": ["O", "O", "O", "O", "O", "O", "O", "O", "O", "O", "O", "O", "O", "O", "O", "O", "O", "O", "O", "O", "O", "O", "O", "O", "O", "O", "O", "O", "O", "O", "O", "O", "O", "Zr", "Zr", "Zr", "Zr", "Zr", "Zr", "Zr", "Zr", "Ti", "Ti", "Ti", "Ba", "Ba", "Ba", "Ba", "Ba", "Ba", "Ba", "Ba", "Ba", "Ba", "Ba", "O", "O", "O", "O", "O", "O", "O", "O", "O", "O", "O", "O", "O", "O", "O", "O", "O", "O", "O", "O", "O", "O", "O", "O", "O", "O", "O", "O", "O", "O", "O", "O", "O", "O", "O", "O", "O", "O", "O", "Sn", "Sn", "Sn", "Sn", "Sn", "Sn", "Sn", "Sn", "Sn", "Sn", "Sn", "Sn", "Sn", "Sr", "Sr", "Sr", "Pb", "Pb", "Pb", "Sr", "Sr", "Sr", "Sr", "Pb", "Pb", "Pb"], "cell": [[5.872, 0.0, 0.0], [0.0, 5.872, 0.0], [-0.000113, -0.000143, 48.729344]], "positions": [[1.522524, 1.456025, 48.634319], [1.423953, 1.517184, 8.307397], [1.42774, 1.514237, 16.602765], [4.35472, 1.423937, 8.308306], [4.361413, 1.429634, 16.640264], [1.507929, 4.40959, 48.60099], [1.517198, 4.447959, 8.307513], [1.513673, 4.443308, 16.596699], [4.447965, 4.354712, 8.308421], [4.445056, 4.358368, 16.637647], [0.148821, -0.006218, 2.100256], [0.000557, 2e-05, 10.398988], [0.043181, -0.011133, 18.718737], [2.829606, 2.944048, 2.17357], [2.935397, 2.935863, 10.468049], [2.868915, 2.936669, 18.781988], [1.536802, 1.517012, 4.210899], [1.517803, 1.503471, 12.462295], [1.509103, 1.46594, 20.860245], [4.391877, 1.508528, 4.124251], [4.368394, 1.517787, 12.461529], [4.353616, 1.516726, 20.686216], [1.527841, 4.349632, 4.213651], [1.503483, 4.354058, 12.462198], [1.504325, 4.374615, 20.858481], [4.381784, 4.37794, 4.129613], [4.354074, 4.368373, 12.461433], [4.33187, 4.357922, 20.697826], [5.87138, 5.873191, 6.221204], [5.87132, 5.871824, 14.524739], [2.968796, 2.936605, 6.150729], [2.93648, 2.935981, 14.455678], [3.117763, 2.895123, 22.735333], [-0.011415, 0.040916, 0.024846], [5.871959, 5.871948, 8.307909], [5.877692, 5.871522, 16.621541], [2.935959, 2.935948, 8.307909], [2.935294, 2.936895, 16.614977], [5.837764, 5.880713, 4.159778], [5.871938, 5.871922, 12.461864], [5.9117, 5.886501, 20.784636], [2.867391, 2.943489, 4.167755], [2.935938, 2.935922, 12.461864], [3.018783, 2.959181, 20.763848], [2.930044, 5.87805, 2.138798], [2.935934, 5.871921, 10.430712], [2.947402, 5.879307, 18.747344], [-0.020791, 2.954785, 2.133835], [5.871955, 2.935916, 10.430721], [5.900034, 2.939086, 18.739632], [2.927155, 5.875349, 6.190761], [2.935943, 5.871923, 14.493015], [5.846942, 2.939704, 6.188125], [5.871922, 2.935928, 14.493006], [5.904273, 2.957203, 22.779356], [1.471714, 1.470566, 24.584054], [1.413403, 1.52177, 32.476362], [1.410785, 1.512941, 40.45478], [4.311475, 1.352809, 25.007637], [4.306812, 1.375009, 33.124849], [4.272284, 1.331284, 41.074308], [4.385216, 1.460285, 0.201396], [1.614566, 4.519772, 24.535094], [1.564962, 4.496705, 32.478339], [1.554192, 4.478075, 40.437354], [4.507544, 4.303802, 25.044816], [4.458371, 4.349944, 33.126825], [4.468322, 4.32994, 41.084234], [4.406522, 4.400374, 0.206823], [0.398428, -0.180712, 26.824921], [0.442042, 0.02447, 34.792563], [0.422773, -0.151567, 42.745248], [2.573153, 3.033019, 26.804133], [2.527209, 3.005951, 34.792563], [2.548167, 3.031106, 42.759796], [1.403987, 1.515484, 29.100275], [1.413403, 1.52177, 37.108763], [1.411422, 1.515475, 45.047441], [4.261761, 1.325319, 28.501117], [4.306812, 1.375009, 36.460277], [4.249548, 1.2981, 44.491094], [1.54028, 4.471235, 29.136983], [1.564962, 4.496705, 37.106786], [1.590009, 4.507423, 45.05866], [4.467508, 4.33113, 28.491421], [4.458371, 4.349944, 36.4583], [4.522823, 4.271821, 44.470549], [5.591167, 5.859381, 22.823847], [5.430383, 5.787868, 30.80996], [5.429732, 5.847244, 38.7745], [5.52666, 5.73421, 46.709173], [3.330327, 2.863925, 30.802129], [3.344565, 2.865763, 38.7745], [3.317472, 2.90823, 46.751237], [5.906719, 5.8862, 24.826843], [5.871887, 5.871857, 32.801594], [5.864914, 5.888858, 40.75599], [2.930611, 2.92342, 24.791121], [2.935887, 2.935857, 32.801594], [2.941299, 2.920585, 40.766813], [2.95618, 2.947938, 0.064977], [5.856379, 5.9021, 28.819046], [5.871887, 5.871857, 36.783531], [5.883869, 5.91075, 44.728952], [2.942904, 2.924868, 28.802736], [2.935887, 2.935857, 36.783531], [2.922053, 2.912323, 44.760436], [2.950038, 5.796228, 26.74397], [2.955835, 5.781293, 34.792563], [2.954013, 5.763169, 42.773499], [5.80156, 3.096029, 26.82763], [5.744231, 2.88321, 34.792563], [5.786455, 3.059599, 42.749285], [2.959713, 0.065086, 22.753173], [2.908953, 0.098103, 30.789561], [2.915939, 0.090421, 38.7745], [2.939644, 0.078781, 46.773358], [0.134284, 3.05772, 30.805536], [0.127543, 2.988504, 38.7745], [0.003334, 3.165666, 46.724804]]}}, "run_times": ["r²SCAN relaxation of a strained layer in the DFT code, 4 runs (20 atoms): 30 to 74 s each on 16 vCPUs (AMD EPYC).", "r²SCAN bands and permittivity of a strained layer in the DFT code, 2 runs (20 atoms): 88 to 138 s each on 16 vCPUs (AMD EPYC).", "r²SCAN, HSE06, dielectric-dependent hybrid and spin–orbit levels of a strained layer in the DFT code, 2 runs (20 atoms): 140 to 324 s each on 16 vCPUs (AMD EPYC, Intel Xeon).", "r²SCAN relaxation of the superlattice (120 atoms): 609 s on 16 vCPUs (Intel Xeon)."]}